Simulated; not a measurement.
{"step": "Mo(NH3)I3* → Mo(NH2)(HI)I2*", "face": "β-Mo₂N(001)", "about": "Part of a network of reactions for the thermal atomic layer deposition of Mo2N on itself. The slab was cut from the crystal at rev-vdW-DF2's lattice (a = 4.244, c = 7.987 Å), and is 10.3 Å thick, with its lowest 67% of atoms held and Mo and N outermost. In rev-vdW-DF2 it had the lowest surface energy of 12 endings with the film's own formula, of 8 low-index faces that aren't polar, each in its smallest cell. In rev-vdW-DF2's tests of this slab with Cl, CO and an adatom, a finer k-mesh than the energies' moved an energy of adsorption by up to 0.03 eV (1.3%), a wider cell (where the site was the same) by 0.01 eV (0.4%), and more held layers by 0.01 eV (0.6%), where the percentages are of those energies' mean size. In rev-vdW-DF2 3.5% of the bulk crystal's phonon modes are imaginary, down to 125i cm⁻¹, so it may distort, though this slab didn't. By that functional's static energies this ending would take up more N wherever the film is stable, so a lone fragment here binds to a face that would probably be partly covered. Vibrations are taken on a rigid slab, so by the reduced mass the stretch of a bond to one of its N, other than H's, can be a quarter or more too low. The film is taken to be this form of the crystal, though it may grow in another, or be amorphous.", "method": "Plane-wave PAW DFT in our DFT code. rev-vdW-DF2 made the structures and vibrations, from starts that learned potentials proposed, and r²SCAN+rVV10, optB88-vdW and RPBE are single points on those structures. optB88-vdW is close kin to rev-vdW-DF2, so their agreement shows little, and RPBE has no dispersion, so it binds large fragments too weakly. A star marks what is adsorbed. Each fragment is alone in its cell on a clean face, where a film that grows is crowded and rough. Energies are electronic, with no zero-point energy unless they say so. The slab is Mo72N36, with its lowest 72 atoms held, in a cell of 1.08 nm² by 27.5 Å, with a dipole correction. Its k-mesh is 2×2 shifted for structures and 3×3 shifted for energies, which are extrapolated from a Gaussian smearing of 0.2 eV. Each energy had a search for lower electronic states. rev-vdW-DF2's also tested for a magnet, and the other methods have spin only where it found one. Reactants and products are each at their lowest found, and apart, from runs that aren't among those timed here.", "search": "The learned potential PET-MAD began 36 scans and 80 guesses with the bonds half made, and refined the lowest.", "known_errors": ["Against 9 binding energies of H, O and small molecules on Ru, Rh and Ir, derived from measurements, the mean absolute error was 0.33 eV (29% of the mean size) in rev-vdW-DF2, 0.49 (43%) in r²SCAN+rVV10, 0.33 (29%) in optB88-vdW and 0.29 (25%) in RPBE. In rev-vdW-DF2, all of them were too strong. RPBE's error is mostly that of NH₃ and two alkanes, which it binds too weakly or not at all. In rev-vdW-DF2, 7 differences between them of over 0.2 eV (0.61 on average) were 25% off, and 100% had the right sign. So rev-vdW-DF2 missed our pass mark (0.2 eV and 25%, with differences under 50% off and 85% right in sign). Trends between faces are barely tested. No measured case had a halogen, a precursor or a large ligand, or was on Mo or a compound.", "In all 26 whole reactions that were checked against tabulated enthalpies (of metal halides, carbonyls and RuO₄), all four methods put the way from the gaseous precursor to the film too far uphill, by a mean 1.6 to 1.9 eV a molecule (47% to 57% of the mean size). Their spread doesn't show this error, and how it's shared among the steps is unknown.", "A random 162 steps were searched again on PET-MAD alone, about three times as hard and from another seed. In rev-vdW-DF2 its top was over 0.1 eV lower (about 14% of a typical barrier) in 24, and that much higher in 11. Only 10 of the lower ones were converged saddles that lead to the products, and those were at most 0.5 eV lower.", "As a test of the program alone, VASP made r²SCAN+rVV10 single points on the same structures for 1099 steps of smaller fragments without spin. Its barriers differed from our DFT code's by a mean 0.004 eV (0.6% of their mean size), and by at most 0.03."], "outcome": "Its barrier is unknown, which doesn't show that the step is slow. The search with the potential found no path from these reactants to these products.", "reaction_energy_eV": {"rev-vdW-DF2": 0.79, "r²SCAN+rVV10": 1.13, "optB88-vdW": 0.88, "RPBE": 1.03, "range": "0.34 eV, 36% of their mean size (0.34 eV without RPBE)", "signs": "agree"}, "doubts": ["Some of these results are doubtful; see the notes after them."], "notes_on_the_results": {"doubts": ["Mo(NH3)I3* has a moment in r²SCAN+rVV10 that differs from rev-vdW-DF2's by over 2 μB, so that energy may include the slab's own magnetism."]}, "run_times": ["a search for a fragment's poses with the learned potential PET-MAD (116 atoms): 1,046 s on 16 vCPUs (Intel Xeon).", "a search for a step's saddles with the learned potential PET-MAD (116 atoms): 4,714 s on 16 vCPUs (AMD EPYC)."]}